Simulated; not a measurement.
{"formula": "PdTiTeO6", "space_group": "P-31c", "property": "altermagnetism and spin splitting", "method": {"name": "r²SCAN", "program": "dft", "known_error": "Its classing of a given order agreed with a second analysis for all 137 antiferromagnets in our tests, and r²SCAN overstated the largest splitting by 40% in the one metal that we set against photoemission (Yang et al., arXiv:2405.12575)."}, "notes": ["These values belong to the calculated collinear order, which may well not be the real one, and another order would have others.", "In the calculated order, spins are opposed in all of the Pd–Pd pairs at 4.60 Å and in none at 5.15 Å. The real crystal's pattern can be another.", "The remaining notes are on the crystal's structure and ground state.", "A non-collinear magnetic order, of which none was calculated, may be lower.", "r²SCAN can choose the wrong magnetic order, or give one to a crystal that really has none."], "caution": "The crystal's structure or ground state is in some doubt; see the notes after the results.", "structure": {"cell": {"a": 5.151, "c": 9.204}, "sites": [["Pd", "2b", 0, 0, 0], ["Ti", "2c", "1/3", "2/3", 0.25], ["Te", "2d", "2/3", "1/3", 0.25], ["O", "12i", 0.0053, 0.3672, 0.6363]], "relaxed_in": "r²SCAN", "starting_structure": "a calculated one from the Alexandria database"}, "values": {"is_altermagnet": true, "largest_spin_moment_within_a_sphere_μB": 1.35, "wave_type": "g", "mean_splitting_in_the_top_1_eV_of_filled_states_eV": 0.01, "mean_splitting_in_the_bottom_1_eV_of_empty_states_eV": 0.013, "largest_splitting_in_those_filled_states_eV": 0.074, "is_clearly_below_other_sorts_of_order": null, "best_other_order_less_best_altermagnet_meV_per_magnetic_atom": 6.3}, "ground_state": {"method": "r²SCAN", "program": "dft", "energy_above_hull_meV_per_atom": 58, "magnetic_order": "antiferromagnetic"}, "notes_on_the_results": {"notes": ["It is an altermagnet, of g-wave type. No translation or inversion takes one spin's atoms to the other's, but a twofold rotation does. So the two spins' bands are split, with a sign that changes across four surfaces through Γ. Of the orders that were searched, the best that isn't an altermagnet lies 6.3 meV per Pd higher. That compares the best order of each sort on the structure and k-points of the search's rougher runs, and so leaves out what each gains by relaxing. An order that alternates from cell to cell is no altermagnet. For each of the 3 distinct ways to double the cell, the one that is most like this order was also run, with no atom moved from this order's own relaxed structure. The lowest of those, which alternates across the (101) planes, lies 11 meV per Pd higher. The energy that is given for the best other order counts the lowest of the doubled cells too.", "The splittings leave out spin–orbit coupling, and are between each band and the same band of the other spin at its k-point. A mean splitting is over a mesh of 1,009 k-points that is skewed to keep off the planes where symmetry allows no splitting. The largest splitting found in the top 1 eV of the filled states is 0.074 eV, between −0.59 and −0.51 eV from the valence top, at a point near k = (0.36, 0.07, 0.33). Bands are paired in order of energy, which understates a splitting where they cross. Here k is in the reciprocal axes of the conventional cell.", "The remaining notes are on the crystal's structure and ground state.", "Without a U, the gap in r²SCAN of a compound with moments on an open d shell can be several times too narrow."]}, "run_times": {"this_property": ["r²SCAN single point with band energies, 2 runs (18 atoms, 196 k-points, bands at 252 k-points, spin-polarised): 29 to 36 s each on 16 vCPUs (AMD EPYC).", "r²SCAN single point, 4 runs (spin-polarised): from 10 s (18 atoms, 144 k-points) to 43 s (36 atoms, 72 k-points) on 16 vCPUs (AMD EPYC), summing to 1.7 min.", "Together these used 45 vCPU-minutes."]}}